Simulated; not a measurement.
{"formula": "Sr6In2N", "space_group": "Fm-3m", "property": "surface energy and work function", "of": {"face": "(1 1 0)", "termination": "2 Sr, with Sr2In2N at 1.80 Å beneath it as cut"}, "method": {"name": "r²SCAN on a slab", "program": "dft", "known_error": "In our r²SCAN tests on four faces of Fe and Ni, work functions were 0.25 to 1.0 eV too low, and Fe's mean surface energy matched measurement; other magnets' are untested."}, "notes": ["The slab was started in the crystal's magnetic order, and no other was tried at the face.", "The surface stress is rough: in our test on one face of a metal, it went from 0.8 to 1.9 N/m with the mesh and the thickness.", "The moments are sizes, for each element's outermost atoms, however deep those lie. Each is within a sphere whose radius is about 0.4 of its atom's shortest bond, so a change in that bond at the face changes the value by that alone.", "The cut parts a slightly buckled plane of atoms, and a face that ends in the whole plane can have very different values.", "The cut breaks 14.7 Sr–In (3.80 Å) bonds per nm², for the two new faces together.", "The slab is bare and stoichiometric. A learned potential (PET-OMat) chose its cut and starting positions, from which r²SCAN relaxed it, with its middle held. A reconstruction may have been missed, and no other thickness was tried.", "The remaining notes are on the crystal's structure and ground state.", "r²SCAN can give a metal moments that are too large, or that the real one lacks, and can choose the wrong order."], "structure": {"cell": {"a": 10.749}, "sites": [["Sr", "24e", 0.2374, 0, 0], ["In", "8c", 0.25, 0.25, 0.25], ["N", "4a", 0, 0, 0]], "relaxed_in": "r²SCAN", "starting_structure": "a calculated one from the Alexandria database", "slab": {"atoms": 27, "thickness_A": 11.4, "surface_cell": {"a": 7.6, "b": 10.75, "gamma": 90.0}}}, "values": {"surface_energy_J_per_m2": 0.63, "work_function_eV": 2.89, "tensile_surface_stress_averaged_over_directions_N_per_m": 0.1, "outer_atoms_move_out_from_slab_middle_A": {"Sr": -0.08}, "moment_within_spheres_of_topmost_atoms_μB": {"In": 0.2}, "their_moment_within_spheres_in_the_crystal_μB": {"In": 0.31}}, "ground_state": {"method": "r²SCAN", "program": "dft", "energy_above_hull_meV_per_atom": 0, "magnetic_order": "ferromagnetic"}, "run_times": {"this_property": ["The learned potential PET-OMat, first guess at the structure, which DFT may not use (9 atoms): 8 s on 4 vCPUs (AMD EPYC).", "The learned potential PET-OMat, screening and relaxations of candidate slabs, 3 runs (at most 96 atoms): from 44 s (1 face) to 2.4 min (8 faces) on 16 vCPUs, summing to 3.9 min.", "r²SCAN relaxation in a fixed cell, 3 runs (spin-polarised, cell with vacuum): from 37 s (18 atoms, 25 k-points, 4 steps) to 2.8 min (27 atoms, 20 k-points, 5 steps) on 16 vCPUs (Intel Xeon), summing to 5.6 min.", "r²SCAN single point, 6 runs (spin-polarised): from 40 s (18 atoms, 64 k-points, cell with vacuum) to 5.8 min (27 atoms, 48 k-points, cell with vacuum) on 16 vCPUs, summing to 14 min.", "Together these used 6.2 vCPU-hours.", "These runs were for 3 cuts of its faces together."]}}